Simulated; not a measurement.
{"formula": "CoSF", "space_group": "P2/m", "property": "Bader charges", "method": {"name": "r²SCAN, with Bader's analysis of the density", "program": "our DFT code", "known_error": "In our tests on over 100 crystals, our DFT code's and VASP's mean charges of an element differed by 0.01 e in the median, and by about 0.3 e at most, in perchlorates, where our DFT code's match a calculation with all the electrons."}, "notes": ["Sites are numbered by element in the order of the structure's list, and are given only where an element's atoms differ by 0.05 e or more.", "A Bader charge is not an oxidation state: in a salt it's usually smaller, and in an alloy it also counts how the atoms share the space.", "Our own script averages the atoms' charges, and gives any maximum of the density on a bond between two like atoms of a non-metal or metalloid to those atoms.", "The remaining notes are on the crystal's structure and ground state.", "r²SCAN can choose the wrong magnetic order, or give one to a crystal that really has none."], "caution": "The crystal's structure or ground state is in some doubt; see the notes after the results.", "structure": {"cell": {"a": 4.422, "b": 3.245, "c": 5.65, "beta": 96.63}, "sites": [["Co", "1a", 0, 0, 0], ["Co", "1h", 0.5, 0.5, 0.5], ["S", "2m", 0.2066, 0, 0.6168], ["F", "2n", 0.2482, 0.5, 0.138]], "relaxed_in": "r²SCAN", "starting_structure": "a calculated one from the Open Quantum Materials Database"}, "values": {"mean_charges_e": {"Co": 1.15, "S": -0.38, "F": -0.77}, "charges_of_unlike_sites_e": {"Co1": 1.37, "Co2": 0.93}, "mean_basin_volumes_Å3": {"Co": 9.8, "S": 18.2, "F": 12.2}}, "ground_state": {"method": "r²SCAN", "program": "our DFT code", "energy_above_hull_meV_per_atom": 137, "magnetic_order": "antiferromagnetic"}, "notes_on_the_results": {"notes": ["The remaining notes are on the crystal's structure and ground state.", "Without a U, the gap in r²SCAN of a compound with moments on an open d shell can be several times too narrow."]}, "run_times": {"this_property": ["Our DFT code, r²SCAN single point with Bader charges (12 atoms, 240 k-points, spin-polarised): 28 s on 16 vCPUs (AMD EPYC)."]}}